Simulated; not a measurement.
{"formula": "Ag3AuSe2", "space_group": "R32", "property": "dielectric response", "method": {"name": "r²SCAN perturbation theory, at 0 K", "program": "dft", "known_error": "In our tests against measurements, in r²SCAN, electronic permittivities over 5, in transition metals' compounds, were typically 16% too high (12 crystals), and static ones under 20 in those compounds were 13% off (10, mostly measured at room temperature)."}, "notes": ["The indices and the reflectance, at normal incidence, hold well below the gap and above the vibrations, and the polarisability is by Clausius and Mossotti's relation. A single permittivity is a mean over directions, and the single index and the reflectance follow from the mean electronic permittivity. The principal indices are listed lowest first, and the birefringence is their spread.", "Tensors have x along a and y in the plane of a and b, and a Born tensor is that of the atom at its site's listed position, with a row for each direction of the field.", "The listed frequencies are harmonic, at Γ and transverse, with each degenerate set given once. Stability away from Γ wasn't calculated.", "The static permittivity is for a cell that keeps its shape, so it leaves out any part from a piezoelectric strain.", "The values leave out spin–orbit coupling.", "The remaining notes are on the crystal's structure and ground state.", "r²SCAN puts Cu's and Ag's filled d levels too high, so such a compound's gap is typically 0.6 to 1.1 eV too narrow, and can close."], "caution": "Some of these results are doubtful; see the notes after them.", "values": {"static_permittivity": 18.6, "electronic_permittivity": 11.6, "ionic_permittivity": 7.0, "refractive_index": 3.41, "principal_refractive_indices": [3.258, 3.258, 3.696], "birefringence": 0.438, "reflectance_below_the_gap": 0.299, "electronic_polarisability_Å3_per_formula_unit": 24.9, "static_permittivity_tensor": [[14.9, 0, 0], [0, 14.9, 0], [0, 0, 26.2]], "electronic_permittivity_tensor": [[10.6, 0, 0], [0, 10.6, 0], [0, 0, 13.7]], "born_charges_e": [{"site": "Ag", "mean": 1.38, "tensor": [[1.66, 0, 0], [0, 1.11, 0.39], [0, 0.2, 1.37]]}, {"site": "Au", "mean": 0.56, "tensor": [[-0.2, 0, 0], [0, -0.2, 0], [0, 0, 2.06]]}, {"site": "Se", "mean": -2.35, "tensor": [[-1.98, -0.12, 0], [0.12, -1.98, 0], [0, 0, -3.08]]}], "infrared_active_frequencies_cm-1": [52, 54, 74, 77, 98, 117, 148, 202], "permittivity_that_each_adds": [0.01, 2.9, 0.01, 0.62, 0.04, 2.73, 0.04, 0.65], "other_optical_frequencies_cm-1": [67, 196], "highest_polar_longitudinal_frequency_cm-1": 217}, "structure": {"cell": {"a": 7.378, "c": 8.516}, "sites": [["Ag", "9d", 0.7017, 0, 0], ["Au", "3b", 0, 0, 0.5], ["Se", "6c", 0, 0, 0.2092]], "relaxed_in": "r²SCAN", "starting_structure": "a calculated one from the Alexandria database"}, "ground_state": {"method": "r²SCAN", "program": "dft", "energy_above_hull_meV_per_atom": 34, "magnetic_order": "none"}, "notes_on_the_results": {"notes": ["The k-mesh may be coarse for the vibrations. It wasn't refined further, since a small error in their forces would change the static permittivity by under 4%.", "The least direct gap is only 0.69 eV in r²SCAN, whose gaps are usually too narrow, so the electronic permittivity and the figures that grow with it may be too large. In our tests r²SCAN's ε∞ was 7% above measurement in GaAs, but 29% in Cu₂O, whose band edge has d states.", "Of the 7.00 that the ions add to the mean permittivity, 2.90 comes from the vibration at 54 cm⁻¹ (kinetic energy 63% Ag, 24% Au and 13% Se), 2.73 from that at 117 cm⁻¹ (64% Se and 36% Ag) and 0.65 from that at 202 cm⁻¹ (55% Se and 44% Au). The polar vibrations' mean frequency, weighted by what each adds and taken over inverse squares, is 73 cm⁻¹.", "The lowest optical vibration's kinetic energy is 73% Ag, 17% Au and 10% Se, and the highest one's 55% Se and 44% Au.", "With so narrow a gap the electronic permittivity can be far off.", "The remaining notes are on the crystal's structure and ground state.", "The crystal lies 34 meV per atom above another structure of this formula, a measured one (COD 9004898) in space group I4_132."]}, "run_times": {"this_property": ["r²SCAN DFPT Γ-point phonons, permittivity and Born charges with their ground state (6 atoms, 275 k-points, further k-points of its own for the field's response): 2.9 min on 16 vCPUs (Intel Xeon)."]}}